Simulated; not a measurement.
{"formula": "BaCe2FeS5", "space_group": "I4/mcm", "property": "surface energy and band edges", "of": {"face": "(1 0 1)", "terminations": ["half a plane of S, with S at 0.09 Å, Ce at 1.11 Å and S at 1.50 Å beneath it as cut", "1.5 S (out of 2 S), with Ce at 1.06 Å beneath it as cut"]}, "method": {"name": "r²SCAN on a slab", "program": "dft", "known_error": "Magnets with a gap are untested, and on ten faces of other crystals ionisation energies were on average 0.8 eV too low in r²SCAN and 0.4 eV off in HSE06, and up to 1.7 and 1.1 too low."}, "notes": ["The slab was started in the crystal's magnetic order, and no other was tried at the face.", "Its f electrons can settle in other orbitals than the crystal's, which isn't checked directly. In our tests that moved a metal's surface energy by about 0.1 J/m², and made an oxide's far too high.", "The band edges given are the crystal's own.", "The surface stress is rough: in our test on one face of a metal, it went from 0.8 to 1.9 N/m with the mesh and the thickness.", "The moments are sizes, for each element's outermost atoms, however deep those lie. Each is within a sphere whose radius is about 0.4 of its atom's shortest bond, so a change in that bond at the face changes the value by that alone.", "The cut shares one plane's atoms unevenly between the two sides, and a face that ends in a whole plane can have very different values.", "The cut breaks 9.6 Ce–S (2.94 to 3.12 Å), 8.0 Ba–S (3.38 to 3.40 Å) and 3.2 Fe–S (2.24 to 2.31 Å) bonds per nm², besides 1.6 Ce–Ce (3.62 Å) contacts, for the two new faces together.", "The slab's two sides differ, so its energy and stress are their means, and any pair of numbers is in the order of the terminations.", "The slab's atoms weren't shaken in DFT, so any distortion that orders the orbitals at the face may have been missed. In our tests with a U on six faces whose ions have a choice of orbitals, shaking lowered two surface energies, by 12 and 23%.", "The slab is bare and stoichiometric. A learned potential (PET-OMat) chose its cut and starting positions, from which r²SCAN relaxed it, with its middle held. A reconstruction may have been missed.", "The remaining notes are on the crystal's structure and ground state.", "r²SCAN leaves the 4f electron of trivalent Ce at the Fermi level, which can make an insulator a metal. A partly filled 4f shell has several states in r²SCAN, and a calculation can end in one that is up to 0.1 eV per atom above the lowest.", "Beside the open 4f shell of trivalent Ce, Eu or Yb, the gap in r²SCAN usually opens at the 4f levels, and was 4 to 8 times too narrow in our tests on five oxides.", "r²SCAN can choose the wrong magnetic order, or give one to a crystal that really has none."], "caution": "Some of these results are doubtful; see the notes after them.", "structure": {"cell": {"a": 7.925, "c": 13.558}, "sites": [["Ba", "4a", 0, 0, 0.25], ["Ce", "8h", 0.1622, 0.6622, 0], ["Fe", "4b", 0, 0.5, 0.25], ["S", "4c", 0, 0, 0], ["S", "16l", 0.149, 0.649, 0.3638]], "relaxed_in": "r²SCAN", "starting_structure": "a calculated one from the Materials Project", "slab": {"atoms": 108, "thickness_A": 20.5, "surface_cell": {"a": 8.79, "b": 14.25, "gamma": 83.3}}}, "values": {"mean_surface_energy_J_per_m2": 0.69, "ionisation_energy_eV": [4.69, 4.73], "electron_affinity_eV": [4.34, 4.38], "work_function_eV": [4.6, 4.65], "mean_tensile_surface_stress_averaged_over_directions_N_per_m": 0.1, "outer_atoms_move_out_from_slab_middle_A": [{"S": -0.05}, {"S": -0.09}], "moment_within_spheres_of_topmost_atoms_μB": [{"Ce": 0.96, "Fe": 3.08}, {"Ce": 0.94, "Fe": 3.1}], "their_moment_within_spheres_in_the_crystal_μB": [{"Ce": 1.0, "Fe": 3.2}, {"Ce": 1.0, "Fe": 3.2}]}, "ground_state": {"method": "r²SCAN", "program": "dft", "energy_above_hull_meV_per_atom": 6, "magnetic_order": "ferromagnetic", "kind_of_order_is_decided_in_this_method": false}, "notes_on_the_results": {"notes": ["Those differ slightly, which adds to the error of any difference between the runs, and can by itself fail a check.", "The slab has next to no gap. That may be because its faces have states of their own or charge passes between them, but also because its d or f electrons have filled other orbitals than in the crystal, so all its values are doubtful.", "A calculation of the band edges in HSE06 failed.", "Another cut of this face gives 0.69 J/m², as the mean of its two sides.", "Another cut of this face, which the learned potential puts about as low or lower, wasn't calculated to the end or failed a check.", "The remaining notes are on the crystal's structure and ground state.", "The magnetic order is undecided, since an order that lay near or below parallel spins in rougher runs has no final run on this structure.", "A distortion to a lower symmetry shifts atoms by up to 0.05 Å, which is averaged out in the structure that is given."]}, "run_times": {"this_property": ["The learned potential PET-OMat, first guess at the structure, which DFT may not use (18 atoms): 7 s on 4 vCPUs (AMD EPYC).", "The learned potential PET-OMat, screening and relaxations of candidate slabs, 4 runs (at most 96 atoms): from 58 s (1 face) to 5.2 min (12 faces) on 16 vCPUs (AMD EPYC), summing to 9.1 min.", "r²SCAN single point, 27 runs (spin-polarised): from 60 s (18 atoms, 104 k-points) to 36 min (72 atoms, 28 k-points, cell with vacuum) on 16 vCPUs, summing to 4.7 h.", "r²SCAN single point, 11 runs (spin-polarised): from 18 min (36 atoms, 280 k-points) to 55 min (108 atoms, 28 k-points, cell with vacuum) on 32 vCPUs (Intel Xeon), summing to 6.6 h.", "r²SCAN relaxation in a fixed cell, 12 runs (spin-polarised, cell with vacuum): from 2.9 min (54 atoms, 9 k-points, 6 steps) to 30 min (54 atoms, 25 k-points, 5 steps) on 16 vCPUs, summing to 1.9 h.", "r²SCAN relaxation in a fixed cell, 6 runs (15 k-points, spin-polarised, cell with vacuum): from 15 min (72 atoms, 5 steps) to 64 min (108 atoms, 8 steps) on 32 vCPUs (Intel Xeon), summing to 3.5 h.", "HSE06 single point with band energies, 2 runs (18 atoms, 16 k-points, bands at 6 k-points, spin-polarised): 37 to 61 min each on 16 vCPUs (AMD EPYC).", "PBEsol+U single point, with its SCF unconverged (18 atoms, 8 k-points, spin-polarised): 3.6 min on 16 vCPUs (AMD EPYC).", "PBEsol+U single point, with its SCF unconverged (18 atoms, 8 k-points, spin-polarised): 9.1 min on 4 vCPUs (AMD EPYC).", "PBEsol+U single point, 2 runs (18 atoms, 8 k-points, spin-polarised): 3.9 to 12 min each on 4 vCPUs (AMD EPYC).", "PBEsol+U search for the lowest filling of the orbitals (18 atoms, 8 k-points, spin-polarised, light settings): 14 min on 4 vCPUs (AMD EPYC).", "r²SCAN single point with band energies (18 atoms, 16 k-points, bands at 1 k-point, spin-polarised): 11 min on 4 vCPUs (Intel Xeon).", "r²SCAN single point with band energies (18 atoms, 48 k-points, bands at 1 k-point, spin-polarised): 5.2 min on 16 vCPUs (Intel Xeon).", "HSE06 single point, with its SCF unconverged, 8 runs (72 atoms, 6 k-points, spin-polarised, cell with vacuum): 56 to 90 min each on 32 vCPUs (Intel Xeon), summing to 10 h.", "HSE06 single point, with its SCF unconverged, 4 runs (36 atoms, 9 k-points, spin-polarised, cell with vacuum): 9.0 to 20 min each on 16 vCPUs, summing to 61 min.", "r²SCAN single point with band energies, 2 runs (108 atoms, 28 k-points, bands at 17 k-points, spin-polarised, cell with vacuum): 36 to 41 min each on 32 vCPUs (Intel Xeon).", "r²SCAN single point with band energies (54 atoms, 49 k-points, bands at 20 k-points, spin-polarised, cell with vacuum): 14 min on 16 vCPUs (AMD EPYC).", "r²SCAN single point (18 atoms, 80 k-points, spin-polarised): 4.3 min on 16 vCPUs (AMD EPYC).", "r²SCAN single point (18 atoms, 490 k-points, spin-polarised): 36 min on 32 vCPUs (Intel Xeon).", "r²SCAN single point, with its SCF unconverged (18 atoms, 490 k-points, spin-polarised): 19 min on 16 vCPUs (AMD EPYC).", "Together these used 872 vCPU-hours.", "These runs were for 7 cuts of its faces together."]}}